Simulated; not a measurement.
{"formula": "Gd4O4Se3", "space_group": "Amm2", "property": "band gap", "method": {"name": "HSE06, without phonons or spin–orbit coupling", "program": "dft", "known_error": "In our tests on 150 semiconductors to which it gave 1 to 4 eV, HSE06 missed the measured gap by 0.3 eV on average, and was up to about 1 eV too narrow in ionic ones."}, "notes": ["The least direct gap is taken within one spin.", "HSE06's band edges were sought on its k-mesh, at points where the ground state's bands lie at or near their edges, and where its own levels pointed to a narrower gap. So a place that symmetry doesn't fix is usually taken from those bands, and is only rough.", "HSE06 with spin–orbit coupling isn't set up here for magnets.", "Coordinates of k are in the reciprocal axes of the conventional cell.", "The remaining notes are on the crystal's structure and ground state.", "r²SCAN can choose the wrong magnetic order, or give one to a crystal that really has none."], "values": {"band_gap_eV": 2.06, "gap_type": "indirect, but nearly direct", "valence_top_at": "near k = (0.5, 0.54, 0)", "conduction_bottom_at": "zone-boundary point k = (0.5, 0, 0)", "least_direct_gap_eV": 2.07, "least_direct_gap_at": "zone-boundary point k = (0.5, 0, 0)", "band_gap_with_spin_orbit_eV": null}, "measured": ["Measured on Gd4O4Se3 (C2/m): band gap 1.46 eV (powder, diffuse reflectance)."], "structure": {"cell": {"a": 8.355, "b": 3.899, "c": 12.6}, "sites": [["Gd", "2a", 0, 0, 0], ["Gd", "2b", 0.5, 0, 0.0169], ["Gd", "4c", 0.2371, 0, 0.6801], ["O", "2a", 0, 0, 0.5869], ["O", "2b", 0.5, 0, 0.6146], ["O", "4c", 0.2444, 0, 0.0848], ["Se", "2a", 0, 0, 0.3108], ["Se", "4c", 0.3525, 0, 0.3535]], "relaxed_in": "r²SCAN", "starting_structure": "a calculated one, made by putting other elements into a structure from the Materials Project or the Crystallography Open Database and relaxing it with the learned potential PET-OMat"}, "ground_state": {"method": "r²SCAN", "program": "dft", "energy_above_hull_meV_per_atom": 0, "band_gap_eV": 1.56, "magnetic_order": "ferrimagnetic"}, "notes_on_the_results": {"notes": ["Both edges belong to the spin of the negative moments.", "The remaining notes are on the crystal's structure and ground state.", "Its opposed Gd moments are equal, as in an antiferromagnet, and it counts as ferrimagnetic only because no symmetry relates their sites."]}, "run_times": {"this_property": ["HSE06 single point with band energies (11 atoms, 48 k-points, bands at 2 k-points, spin-polarised): 53 s on 16 vCPUs (AMD EPYC).", "PBEsol+U single point (11 atoms, 12 k-points, spin-polarised): 12 s on 4 vCPUs (AMD EPYC).", "HSE06 single point (11 atoms, 48 k-points, spin-polarised): 93 s on 16 vCPUs (AMD EPYC).", "Together these used 40 vCPU-minutes."]}}